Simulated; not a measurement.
{"formula": "Sr2SnO(PO4)2", "space_group": "C2/c", "property": "electric field gradients and quadrupole couplings", "method": {"name": "r²SCAN", "program": "dft", "known_error": "In our tests on 74 crystals, 83 quadrupole couplings of various elements lay typically 10% from the measured ones, and within 25% four times in five, though small ones can be far off."}, "notes": ["The gradients are for atoms at rest. Vzz is the tensor's principal value of largest size. A coupling is the size of eQVzz/h, for the isotope's tabulated quadrupole moment Q (Stone, IAEA, INDC(NDS)-0833, 2021). A site's number counts its element's sites in the structure's order.", "Spin–orbit coupling is left out, which can move the gradients at and beside Sn. In our tests it moved some heavy elements' by next to nothing, and Bi's in Bi₂Se₃ by over half.", "The remaining notes are on the crystal's structure and ground state.", "The gap in r²SCAN is typically 20 to 30% too narrow, by our tests."], "caution": "Some of these results are doubtful; see the notes after them.", "values": {"sites": {"Sr1": {"Vzz_1e21_V_per_m2": -4.75, "asymmetry": 0.14, "isotope": "87Sr", "quadrupole_coupling_size_MHz": 35.0, "highest_NQR_line_MHz": 5.83}, "Sr2": {"Vzz_1e21_V_per_m2": -8.07, "asymmetry": 0.79, "isotope": "87Sr", "quadrupole_coupling_size_MHz": 59.5, "highest_NQR_line_MHz": 9.41}, "Sn": {"Vzz_1e21_V_per_m2": -23.0, "asymmetry": 0.04}, "P1": {"Vzz_1e21_V_per_m2": 2.57, "asymmetry": 0.8}, "P2": {"Vzz_1e21_V_per_m2": 3.29, "asymmetry": 0.94}, "O1": {"Vzz_1e21_V_per_m2": 10.6, "asymmetry": 0.89, "Vzz_axis": "at 26° to its shortest bond (to Sn)", "isotope": "17O", "quadrupole_coupling_size_MHz": 6.54, "highest_NQR_line_MHz": 1.76}, "O2": {"Vzz_1e21_V_per_m2": 9.51, "asymmetry": 0.46, "Vzz_axis": "at 15° to its shortest bond (to P)", "isotope": "17O", "quadrupole_coupling_size_MHz": 5.89, "highest_NQR_line_MHz": 1.7}, "O3": {"Vzz_1e21_V_per_m2": 8.32, "asymmetry": 0.26, "Vzz_axis": "towards a neighbouring P", "isotope": "17O", "quadrupole_coupling_size_MHz": 5.15, "highest_NQR_line_MHz": 1.53}, "O4": {"Vzz_1e21_V_per_m2": 10.3, "asymmetry": 0.21, "Vzz_axis": "at 15° to its shortest bond (to P)", "isotope": "17O", "quadrupole_coupling_size_MHz": 6.36, "highest_NQR_line_MHz": 1.89}, "O5": {"Vzz_1e21_V_per_m2": 8.13, "asymmetry": 0.12, "Vzz_axis": "towards a neighbouring P", "isotope": "17O", "quadrupole_coupling_size_MHz": 5.03, "highest_NQR_line_MHz": 1.51}}}, "structure": {"cell": {"a": 7.436, "b": 16.054, "c": 6.966, "beta": 121.38}, "sites": [["Sr", "4e", 0, 0.1251, 0.25], ["Sr", "4e", 0, 0.5398, 0.25], ["Sn", "4c", 0.25, 0.25, 0], ["P", "4e", 0, 0.337, 0.25], ["P", "4e", 0, 0.926, 0.25], ["O", "4e", 0, 0.6973, 0.25], ["O", "8f", 0.1091, 0.1324, 0.9617], ["O", "8f", 0.1113, 0.3923, 0.4586], ["O", "8f", 0.1574, 0.2765, 0.2347], ["O", "8f", 0.1688, 0.0212, 0.7497]], "relaxed_in": "r²SCAN", "starting_structure": "a guess, made by putting other elements into another crystal's structure, and relaxing or resizing it with learned potentials"}, "ground_state": {"method": "r²SCAN", "program": "dft", "energy_above_hull_meV_per_atom": 0, "magnetic_order": "none"}, "notes_on_the_results": {"notes": ["By Löwdin's projections, O1's p orbital along the axis of Vzz holds 1.52 electrons, and the two across it 1.79 each on average; O2's p orbital along the axis of Vzz holds 1.53 electrons, and the two across it 1.78 each on average; O4's p orbital along the axis of Vzz holds 1.52 electrons, and the two across it 1.79 each on average. These counts move charge from anions to cations, so they compare only between sites with like neighbours, and to about 0.03 electron. In our tests such counts followed large changes of a gradient, but not always those of about 10%.", "Where the asymmetry is near 1, Vzz's sign and axis say little."]}, "run_times": {"this_property": ["r²SCAN single point with electric field gradients (28 atoms, 120 k-points): 11 s on 16 vCPUs (AMD EPYC).", "r²SCAN single point (28 atoms, 120 k-points): 20 s on 16 vCPUs (AMD EPYC).", "Together these used 8.3 vCPU-minutes."]}}